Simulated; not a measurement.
{"formula": "FeNiCu2", "space_group": "R3m", "property": "electric field gradients and quadrupole couplings", "method": {"name": "r²SCAN", "program": "our DFT code", "known_error": "In our tests on 74 crystals, none a known magnet or with a U, 83 quadrupole couplings lay typically 10% from the measured ones, but small ones can be far off, and in four salts with nearly degenerate d orbitals Fe's Mössbauer splittings were mostly 1.6 to 3 times too large."}, "notes": ["The gradients are for atoms at rest. Vzz is the tensor's principal value of largest size. A coupling is the size of eQVzz/h, for the isotope's tabulated quadrupole moment Q (Stone, IAEA, INDC(NDS)-0833, 2021). A site's number counts its element's sites in the structure's order.", "The gradient at Ni is less sure than the known error says. In our repeats of gradients over 0.3 × 10²¹ V/m² that passed our other checks, our DFT code's and VASP's sizes differed by over a quarter at 17 of 48 sites of Ni and 12 of 44 of Ir, against 4% of all others.", "The gradients are those of the magnetic state, whose order, uneven filling of the orbitals or slight distortion can give a site a gradient or an asymmetry that the structure's symmetry forbids. Where it makes a site's atoms differ, the largest is given. An NQR line leaves out the hyperfine field of that order, which would split it.", "The remaining notes are on the crystal's structure and ground state.", "r²SCAN puts the magnetic metals Cr, Fe and Co too low in energy beside many of their compounds, so one that has been made can seem unstable, most of all where that element is among its competing phases.", "r²SCAN can give a metal moments that are too large, or that the real one lacks, and can choose the wrong order."], "caution": "Some of these results are doubtful; see the notes after them.", "values": {"sites": {"Fe": {"Vzz_1e21_V_per_m2": 3.83, "asymmetry": 0.0}, "Ni": {"Vzz_1e21_V_per_m2": -1.0, "asymmetry": 0.0, "isotope": "61Ni", "quadrupole_coupling_size_MHz": 3.91, "highest_NQR_line_MHz": 1.95}, "Cu1": {"Vzz_1e21_V_per_m2": -0.06, "asymmetry": 0.0, "Vzz_axis": "along c", "isotope": "63Cu", "quadrupole_coupling_size_MHz": 0.319, "highest_NQR_line_MHz": 0.16}, "Cu2": {"Vzz_1e21_V_per_m2": -0.31, "asymmetry": 0.0, "Vzz_axis": "along c", "isotope": "63Cu", "quadrupole_coupling_size_MHz": 1.65, "highest_NQR_line_MHz": 0.823}}}, "structure": {"cell": {"a": 2.515, "c": 24.843}, "sites": [["Fe", "3a", 0, 0, 0], ["Ni", "3a", 0, 0, 0.2526], ["Cu", "3a", 0, 0, 0.5028], ["Cu", "3a", 0, 0, 0.7526]], "relaxed_in": "r²SCAN", "starting_structure": "a calculated one from the Alexandria database"}, "ground_state": {"method": "r²SCAN", "program": "our DFT code", "energy_above_hull_meV_per_atom": 94, "magnetic_order": "antiferromagnetic", "kind_of_order_is_decided_in_this_method": false}, "notes_on_the_results": {"notes": ["At Cu1, a coarser mesh of k-points changes the gradient by 11%.", "By Löwdin's projections, Cu1's d orbitals hold 9.79 electrons, and dxy + dx²−y² − (dxz + dyz)/2 − dz² is 0.00, with z along the axis of Vzz; Cu2's d orbitals hold 9.78 electrons, and dxy + dx²−y² − (dxz + dyz)/2 − dz² is +0.01, with z along the axis of Vzz. These counts move charge from anions to cations, so they compare only between sites with like neighbours, and to about 0.03 electron. A positive imbalance makes Vzz more positive, but uneven p orbitals, which aren't counted, often outweigh it.", "At Fe and Ni, a coarser mesh of k-points may change the gradient by up to a quarter, or by 0.04 × 10²¹ V/m² where it is small.", "The remaining notes are on the crystal's structure and ground state.", "The magnetic order is undecided, since the lowest states are too close to rank with confidence."]}, "run_times": {"this_property": ["Our DFT code, r²SCAN single point with electric field gradients, 2 runs (8 atoms, spin-polarised): 83 s (4,096 k-points) and 4.9 min (2,700 k-points) on 16 vCPUs.", "Our DFT code, r²SCAN single point (8 atoms, 2,700 k-points, spin-polarised): 3.3 min on 16 vCPUs (Intel Xeon).", "Together these used 2.5 vCPU-hours."]}}